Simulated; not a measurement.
{"formula": "Ba2TiVS6", "space_group": "P-3m1", "property": "lattice thermal conductivity", "of": {"temperature_K": 300}, "method": {"name": "harmonic phonons by finite displacements in r²SCAN", "program": "Our DFT code for the forces and phonopy 4.13 for the interpolation, with our own scripts for the force constants and sums", "known_error": "In our tests of r²SCAN, 11 of 136 crystals with a measured structure had an imaginary mode, and in 7 crystals whose lowest mode was at 20i to 73i cm⁻¹, VASP's lay within 9 cm⁻¹ of it."}, "notes": ["Its magnetic state has less symmetry than its space group, as has any distortion that comes with it, which can split modes, and where it makes two kinds of one named point, the softer is listed.", "The remaining notes are on the crystal's structure and ground state.", "r²SCAN can choose the wrong magnetic order, or give one to a crystal that really has none."], "caution": "Some of these results are doubtful; see the notes after them.", "structure": {"cell": {"a": 6.783, "c": 5.685}, "sites": [["Ba", "2d", "1/3", "2/3", 0.2565], ["Ti", "1a", 0, 0, 0], ["V", "1b", 0, 0, 0.5], ["S", "6i", 0.1647, 0.8353, 0.7437]], "relaxed_in": "r²SCAN", "starting_structure": "a calculated one from the Materials Project"}, "values": {"conductivity_W_per_m_K": null}, "ground_state": {"method": "r²SCAN", "program": "our DFT code", "energy_above_hull_meV_per_atom": 28, "magnetic_order": "antiferromagnetic", "kind_of_order_is_decided_in_this_method": false}, "notes_on_the_results": {"notes": ["No conductivity was calculated, since the Boltzmann equation needs every phonon to be real.", "With so small a gap the electrons are smeared by 0.15 eV, as a metal's are, which can put some of them across it.", "There are imaginary modes at 6 of the 6 wavevectors that were calculated. The lowest calculated mode is 156i cm⁻¹ at Γ. It has 57% of its kinetic energy on V and 42% on Ti, and moves the atoms mostly perpendicular to c. V moves furthest. So the crystal would distort at 0 K, unless zero-point motion prevents it. Heat can make such a structure stable, which harmonic phonons can't show.", "The remaining notes are on the crystal's structure and ground state.", "The magnetic order is undecided, since the states that were compared may fill their orbitals differently.", "Calculated moments can open a gap as narrow as this crystal's in one that is really a metal, as r²SCAN's do in TaSe₂, though a real gap may also be wider."]}, "run_times": {"this_property": ["Our DFT code, r²SCAN single point, 86 runs (spin-polarised): from 50 s (20 atoms, 128 k-points) to 3.1 min (40 atoms, 64 k-points) on 16 vCPUs (AMD EPYC), summing to 2.7 h.", "phonopy, phonon spectrum and thermal properties from given force constants (10 atoms): 3 s on 4 vCPUs (AMD EPYC).", "phonopy, phonon density of states from given force constants (10 atoms): 2 s on 4 vCPUs (AMD EPYC).", "Together these used 43 vCPU-hours."]}}